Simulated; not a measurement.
{"title": "Diffusion of Sc through HfC, by Hf vacancies", "series": ["Guests in HfC, on the Hf site", "Sc in conducting carbides, on a metal's site"], "method": "Plane-wave PAW DFT in our DFT code, in a neutral periodic cell of the ideal crystal, of fixed size, at 0 K, with no zero-point energy or spin–orbit coupling. The learned potentials PET-MAD-S 1.6 and PET-OMat-S 1.0 proposed starting structures, and give none of the values. r²SCAN relaxed them with quicker settings: a 2×2×2 k-mesh, a smearing of 0.2 eV, coarser grids, larger cores for a host's late metals, and plane waves that fade out around 390 eV. r²SCAN's energies are single points at those structures, on a 5×5×5 mesh (interpolated from a coarser one) with that cutoff at 390 eV and a search for lower electronic and magnetic states, and are extrapolated from a smearing of 0.1 eV to none. PBEsol, RPBE and optB86b-vdW gave single points on the coarse mesh, with spin only where r²SCAN has moments and with those structures stretched to each one's own lattice, and take r²SCAN's correction for the mesh.", "search": "As the barrier was high, each potential led a search of its own. In the one that is kept, the potential found 100 forms and tried 318 paths between them. Over both, r²SCAN made 91 relaxations, screened the saddles that could matter by single points, and made 62 climbing-image elastic bands, from bent starts. No saddle's vibrations were calculated. The search allows one vacancy, within 6.0 Å of the guest, and at most one host atom on a wrong site, so it leaves out clusters of vacancies. This is diffusion through the perfect lattice, while in a real film grain boundaries are often much faster.", "definitions": "The migration barrier is the highest saddle of the lowest path found on which the guest can travel without end, over the defect's lowest form. The pair has to travel as a whole, so the vacancy must also get round the guest, or leave it and come back. A binding energy is positive where the two attract. The activation energies are the highest saddle over the lone guest on its site, with and without the cost of making the vacancy, and hold at low temperature while few guests are paired. But where a vacancy costs less than the binding energy, most guests on these sites are paired in equilibrium, so the one with equilibrium vacancies counts from the pair, and equals the migration barrier. Clusters aren't allowed for. A guest that prefers another sort of site has to pay that difference too. A removed host atom goes to a reservoir at either of two limits. Each is where the host meets that pure element (hexagonal close-packed Hf; diamond) or, if that comes first, where the other element's vacancies cost nothing. Each method has its own limits, which are named as in r²SCAN. These are outer bounds, which ignore antisites, the host's other compounds and any that the guest would form. A relaxation volume is by how much the defect would swell a free crystal, and directions are on the conventional cell's three axes.", "known_errors": "Against measurements, the main method's activation energies with equilibrium vacancies, taken at a pure element's chemical potential or midway between the two and not at these records' narrower limits, were 51% off on average (2.25 eV, and at worst 101% too high, for Mo in MoSi₂) for 10 cases in TiC, ZrC, NbC, NiAl, MoSi₂, TiSi₂, CoSi₂ and TiN, and 9 were too high. That misses our mark for the values. The other functionals erred alike. The cell's size and the search's limits explain a part. The rest, which wasn't tested, is probably that real samples are off stoichiometry, and diffuse by clusters of defects or along boundaries. So diffusion in a real film may be many decades faster. The barrier wasn't checked apart from the other terms. In tests, a final mesh 1.6 times as dense moved 9 barriers by 0.01 eV on average (0.4% of their size, and 0.03 eV at most), and 21 vacancies' formation energies by 0.03 eV on average (1.4% of their size, and 0.13 eV at most). Cells of twice the size moved 14 barriers by 0.09 eV on average (3.0% of their size, and 0.39 eV at most), and 12 vacancies' formation energies by 0.07 eV on average (2.3% of their size, and 0.29 eV at most). VASP in our DFT code's place moved 7 barriers by 0.01 eV on average (0.3% of their size, and 0.02 eV at most), and 4 vacancies' formation energies by 0.01 eV on average (0.3% of their size, and 0.02 eV at most). The search can miss a lower path or form. Of 53 routes that a test searched again, twice as hard and with other potentials, 4 ended with a saddle or a resting form over 0.1 eV lower, and 2 with one that much higher, by up to 23% of the barrier. Binding energies are less sure in proportion. The denser mesh moved 7 of them by 0.03 eV on average (9% of their size, and 0.06 eV at most), and the larger cells moved 10 by 0.04 eV (10%, and 0.14 eV at most).", "host": {"name": "HfC", "structure": "rock salt", "space_group": "Fm-3m (225)", "r²SCAN lattice constants, Å": [4.641, 4.641, 4.641], "r²SCAN bulk modulus, GPa": 245, "supercell": "128 sites, at least 13.13 Å from their images", "formation energy, eV per atom": {"r²SCAN": -1.14, "PBEsol": -1.0, "RPBE": -0.97, "optB86b-vdW": -1.05}, "r²SCAN mean Bader charges, e": {"Hf": 2.07, "C": -2.07}, "r²SCAN chemical potentials, in eV from the pure elements'": {"Hf-rich (where C vacancies cost nothing)": {"Hf": -0.84, "C": -1.44}, "C-rich": {"Hf": -2.28, "C": 0.0}}}, "values": {"migration barrier, eV": {"r²SCAN": 5.59, "PBEsol": 5.61, "RPBE": 5.31, "optB86b-vdW": 5.53}, "vacancy's formation energy, eV": {"against pure Hf": {"r²SCAN": 9.13, "PBEsol": 9.01, "RPBE": 8.19, "optB86b-vdW": 9.04}, "Hf-rich (where C vacancies cost nothing)": {"r²SCAN": 8.29, "RPBE": 7.36, "optB86b-vdW": 8.36}, "C-rich": {"r²SCAN": 6.85, "RPBE": 6.24, "optB86b-vdW": 6.94}}, "activation energy with equilibrium vacancies, eV": {"Hf-rich (where C vacancies cost nothing)": {"r²SCAN": 13.31, "PBEsol": 13.24, "RPBE": 12.13, "optB86b-vdW": 13.32}, "C-rich": {"r²SCAN": 11.87, "PBEsol": 12.02, "RPBE": 11.01, "optB86b-vdW": 11.9}}, "the lone vacancy": "It rebuilds itself, which gains 0.72 eV in r²SCAN with the quicker settings. Empty or shared sites: Hf, C. An atom of C lies off the sites, 1.35 Å from an atom of C.", "binding energy of the lowest pair, eV": {"r²SCAN": 0.57, "PBEsol": 0.58, "RPBE": 0.54, "optB86b-vdW": 0.57}, "activation energy at a fixed concentration of vacancies, eV": {"r²SCAN": 5.02, "RPBE": 4.77, "optB86b-vdW": 4.96}, "the path's highest hop that moves the guest": {"in which": "the guest moves 2.7 Å", "its top over the lowest pair, eV": {"r²SCAN": 5.54, "PBEsol": 5.61, "RPBE": 5.22, "optB86b-vdW": 5.53}}, "directions": "That barrier is for travel in all three dimensions."}, "rates": {"about": "Each is log₁₀ of a rate in s⁻¹, as ν exp(−E/kT) with that functional's energy. ν is 19 THz, the frequency in a sine-shaped well of the limiting hop's r²SCAN height, length and mass. That leaves out the entropy and the number of equivalent hops, which can add two or more decades, and an error of 0.1 eV is 0.75 decades at 400 °C.", "one pair's passages over the highest saddle": {"100 °C": {"r²SCAN": -62.2, "PBEsol": -62.4, "RPBE": -58.5, "optB86b-vdW": -61.4}, "400 °C": {"r²SCAN": -28.6, "PBEsol": -28.7, "RPBE": -26.5, "optB86b-vdW": -28.1}, "800 °C": {"r²SCAN": -13.0, "PBEsol": -13.1, "RPBE": -11.7, "optB86b-vdW": -12.7}}}, "the lowest form, in r²SCAN": {"form": "The guest is on a site of Hf, 0.21 Å from its centre. Empty or shared sites: Hf (3.5 Å from the guest), C (4.2 Å from the guest). An atom of C (2.2 Å from the guest) lies off the sites, 1.35 Å from an atom of C.", "guest's nearest atoms' distances, Å": {"C": [2.21, 2.21, 2.23, 2.37, 2.38, 2.39, 2.39]}, "guest's Bader charge, e": 1.7, "guest's Bader volume, Å³": 8.8, "guest's moment, μB": 0.0, "relaxation volume, Å³": 1.4, "atoms around the guest (x y z from it, Å)": "C -0.16 -0.01 -2.21; C 2.21 0.00 0.16; C -1.58 0.07 1.58; C -0.15 -2.36 0.15; C -0.14 2.37 0.14; C -2.34 0.05 0.47; C -0.47 0.05 2.35; Hf 2.20 -0.01 -2.20; Hf -0.15 -2.33 -2.17; Hf 2.17 -2.33 0.15; Hf -0.14 2.32 -2.18; Hf 2.18 2.32 0.14; Hf -2.45 -0.02 -2.21; Hf 2.22 -0.02 2.45; Hf -2.44 2.37 0.07; Hf -0.07 2.37 2.44; Hf -0.21 -2.37 2.45; Hf -2.46 -2.38 0.21"}, "the highest saddle, in r²SCAN": {"on a hop in which": "an atom of C moves 2.18 Å", "that atom's nearest atoms' distances, Å": {"C": [1.76], "Hf": [2.11], "Sc": [2.11]}, "guest's nearest atoms' distances, Å": {"C": [2.11, 2.17, 2.19, 2.28, 2.4, 2.41]}, "guest's Bader charge, e": 1.71, "guest's Bader volume, Å³": 8.9, "guest's moment, μB": 0.0, "relaxation volume, Å³": 4.7, "atoms around the guest (x y z from it, Å)": "C 0.01 -1.91 -0.91; C 0.00 2.14 -0.40; C 0.00 -0.45 2.15; C 0.00 -0.68 -2.17; C -2.38 -0.27 -0.24; C 2.38 -0.27 -0.24; Hf 2.31 2.02 -0.25; Hf -2.31 2.03 -0.25; Hf -2.31 -0.29 2.05; Hf 2.31 -0.29 2.05; Hf 0.00 2.05 -2.56; Hf 0.00 -2.61 2.15; Hf -2.32 -0.34 -2.56; Hf 2.32 -0.34 -2.56; Hf -2.33 -2.59 -0.31; Hf 2.33 -2.59 -0.32"}, "path": {"about": "Energies here are r²SCAN's with the quicker settings, over form A, which is the lowest with the final ones. These hops can be repeated without end, and each round advances the guest by 1.64 Å along [0 1 1] on average.", "forms": {"A": {"energy, eV": 0.0, "form": "The guest is on a site of Hf, 0.21 Å from its centre. Empty or shared sites: Hf (3.5 Å from the guest), C (4.2 Å from the guest). An atom of C (2.2 Å from the guest) lies off the sites, 1.35 Å from an atom of C."}, "B": {"energy, eV": 0.06, "form": "The guest is on a site of Hf, 0.07 Å from its centre. Empty or shared sites: C (2.4 Å from the guest), Hf (3.3 Å from the guest). An atom of C (2.9 Å from the guest) lies off the sites, 1.34 Å from an atom of C."}, "C": {"energy, eV": 0.35, "form": "The guest is on a site of Hf, 0.08 Å from its centre. Empty or shared sites: C (2.4 Å from the guest), Hf (3.3 Å from the guest). An atom of C (4.0 Å from the guest) lies off the sites, 1.35 Å from an atom of C."}, "D": {"energy, eV": 1.4, "form": "The guest is on a site of Hf, 0.04 Å from its centre. Empty site: Hf (3.2 Å from the guest)."}, "E": {"energy, eV": 3.63, "form": "The guest is on a site of Hf, 0.13 Å from its centre. Empty or shared sites: C (2.4 Å from the guest), Hf (3.4 Å from the guest). An atom of C (3.9 Å from the guest) lies off the sites, 1.43 Å from an atom of C."}, "F": {"energy, eV": 0.34, "form": "The guest is on a site of Hf, 0.08 Å from its centre. Empty or shared sites: C (2.4 Å from the guest), Hf (4.7 Å from the guest). An atom of C (4.8 Å from the guest) lies off the sites, 1.35 Å from an atom of C."}, "G": {"energy, eV": 4.43, "form": "The guest is on a site of Hf, 0.58 Å from its centre. Empty or shared sites: Hf (2.7 Å from the guest), C (2.8 Å from the guest). An atom of C (2.1 Å from the guest) lies off the sites, 1.47 Å from an atom of C."}, "H": {"energy, eV": 0.63, "form": "The guest is on a site of Hf, 0.04 Å from its centre. Empty or shared sites: Hf (3.2 Å from the guest), C (5.2 Å from the guest). An atom of C (4.0 Å from the guest) lies off the sites, 1.35 Å from an atom of C."}, "I": {"energy, eV": 0.77, "form": "The guest is on a site of Hf, 0.07 Å from its centre. Empty or shared sites: Hf (3.2 Å from the guest), C (5.1 Å from the guest). An atom of C (3.4 Å from the guest) lies off the sites, 1.5 Å from an atom of C."}, "J": {"energy, eV": 0.48, "form": "The guest is on a site of Hf, 0.06 Å from its centre. Empty or shared sites: Hf (3.3 Å from the guest), C (5.2 Å from the guest). An atom of C (2.8 Å from the guest) lies off the sites, 1.34 Å from an atom of C."}, "K": {"energy, eV": 0.55, "form": "The guest is on a site of Hf, 0.04 Å from its centre. Empty or shared sites: Hf (3.3 Å from the guest), C (5.2 Å from the guest). An atom of C (2.5 Å from the guest) lies off the sites, 1.52 Å from an atom of C."}, "L": {"energy, eV": 0.1, "form": "The guest is on a site of Hf, 0.2 Å from its centre. Empty or shared sites: Hf (3.5 Å from the guest), C (5.4 Å from the guest). An atom of C (2.2 Å from the guest) lies off the sites, 1.34 Å from an atom of C."}, "M": {"energy, eV": 1.05, "form": "The guest is on a site of Hf, 0.06 Å from its centre. Empty or shared sites: C (2.4 Å from the guest), Hf (3.3 Å from the guest), C (5.2 Å from the guest). An atom of C (2.9 Å from the guest) lies off the sites, 1.35 Å from an atom of C. An atom of C (3.1 Å from the guest) lies off the sites, 1.38 Å from an atom of C."}, "N": {"energy, eV": 0.17, "form": "The guest is on a site of Hf, 0.02 Å from its centre. Empty or shared sites: C (2.3 Å from the guest), Hf (3.3 Å from the guest). An atom of C (3.5 Å from the guest) lies off the sites, 1.34 Å from an atom of C."}, "O": {"energy, eV": 0.45, "form": "The guest is on a site of Hf, 0.03 Å from its centre. Empty or shared sites: C (2.3 Å from the guest), Hf (3.3 Å from the guest). An atom of C (3.4 Å from the guest) lies off the sites, 1.51 Å from an atom of C."}}, "hops": [{"from": "A", "to": "B", "in which": "an atom of C moves 2.73 Å and an atom of C moves 1.14 Å", "top, eV": 1.13}, {"from": "B", "to": "C", "in which": "an atom of C moves 1.76 Å", "top, eV": 1.86}, {"from": "C", "to": "D", "in which": "an atom of C moves 2.64 Å", "top, eV": 4.06}, {"from": "D", "to": "E", "in which": "an atom of C moves 1.69 Å", "top, eV": 4.22}, {"from": "E", "to": "F", "in which": "an atom of Hf moves 3.37 Å and an atom of C moves 1.13 Å", "top, eV": 5.53}, {"from": "F", "to": "E", "in which": "an atom of Hf moves 3.37 Å and an atom of C moves 1.13 Å", "top, eV": 5.53}, {"from": "E", "to": "D", "in which": "an atom of C moves 1.69 Å", "top, eV": 4.22}, {"from": "D", "to": "G", "in which": "an atom of C moves 2.18 Å", "top, eV": 5.6}, {"from": "G", "to": "H", "in which": "the guest moves 2.7 Å", "top, eV": 5.5}, {"from": "H", "to": "I", "in which": "an atom of C moves 0.76 Å", "top, eV": 1.07}, {"from": "I", "to": "J", "in which": "an atom of C moves 0.75 Å", "top, eV": 0.98}, {"from": "J", "to": "K", "in which": "an atom of C moves 0.71 Å", "top, eV": 0.83}, {"from": "K", "to": "L", "in which": "an atom of C moves 0.74 Å", "top, eV": 0.69}, {"from": "L", "to": "M", "in which": "an atom of C moves 1.94 Å and an atom of C moves 1.16 Å", "top, eV": 1.82}, {"from": "M", "to": "N", "in which": "an atom of C moves 2.59 Å", "top, eV": 1.92}, {"from": "N", "to": "O", "in which": "an atom of C moves 0.71 Å", "top, eV": 0.61}, {"from": "O", "to": "B", "in which": "an atom of C moves 0.75 Å", "top, eV": 0.65}, {"from": "B", "to": "A", "in which": "an atom of C moves 2.73 Å and an atom of C moves 1.14 Å", "top, eV": 1.13}]}, "run_times": ["r²SCAN relaxation of the perfect supercell, in our DFT code (128 atoms): 133 s on 16 vCPUs (AMD EPYC).", "r²SCAN single points at the full cutoff, on the fine mesh with a search for lower electronic states, and on the coarse mesh, in our DFT code, 2 runs (127 to 128 atoms): 669 to 695 s each on 32 vCPUs (AMD EPYC).", "single points in PBEsol, RPBE, optB86b-vdW, in our DFT code, 2 runs (127 to 128 atoms): 291 to 339 s each on 8 vCPUs (AMD EPYC, Intel Xeon).", "relaxations of a reference crystal or molecule in each functional, in our DFT code, 8 runs (2 to 8 atoms): 4 to 20 s each on 8 vCPUs (AMD EPYC).", "a search for forms and paths with the learned potential PET-OMat-S 1.0, which only proposes structures (127 atoms): 2,424 s on 8 vCPUs (Intel Xeon).", "a stretch of the search for the lowest path, which is many r²SCAN relaxations and elastic bands, in our DFT code, 2 runs (127 atoms): 568 to 1,458 s each on one H100.", "a search for forms and paths with the learned potential PET-MAD-S 1.6, which only proposes structures (127 atoms): 4,923 s on 8 vCPUs (Intel Xeon).", "r²SCAN single points at the full cutoff, on the fine mesh with a search for lower electronic states, and on the coarse mesh, in our DFT code, 6 runs (127 to 128 atoms): 40 to 94 s each on one H100.", "single points in PBEsol, RPBE, optB86b-vdW, in our DFT code, 2 runs (127 to 128 atoms): 11 to 71 s each on one H100.", "a search for single sites' forms with the learned potential PET-OMat-S 1.0, which only proposes structures, 2 runs (127 to 128 atoms): 56 to 692 s each on 4 vCPUs (AMD EPYC).", "r²SCAN relaxations of one site, in our DFT code, 2 runs (127 to 128 atoms): 175 to 1,408 s each on 8 vCPUs (AMD EPYC, AMD EPYC 9755)."]}